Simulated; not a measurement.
{"formula": "Rb2MnF5", "space_group": "P4/mmm", "property": "lattice thermal conductivity", "of": {"temperature_K": 600}, "method": {"name": "the phonons' Boltzmann equation with three-phonon, four-phonon and isotope scattering but none by spins, and wave-like tunnelling between branches, on forces from r²SCAN+U", "program": "The DFT code, phono3py 4.13 and FourPhonon 1.3, with our own scripts for the force constants", "known_error": "In our tests near 300 K, some in PBEsol, crystals that were too anharmonic for this method or had imaginary modes came out at 0.3 to 4 times the measured value."}, "notes": ["The crystal is taken as perfectly ordered, and any mixing of its elements on one kind of site, as in a solid solution, would usually lower the conductivity, and greatly if their masses differ widely.", "The forces are those of the antiferromagnetic state that was calculated, at 0 K. Heat that the spins carry is left out, and so is their scattering of phonons. That scattering would lower the lattice's part, above all where the spins are disordered. In our test at 300 K, MnF₂, MnO and MnTe, and NiO and Fe₂O₃ with a U, came out at 0.7 to 1.4 times their measured conductivities, but Cr₂O₃ at 3.4 times.", "Wavevectors q are in the reciprocal axes of the conventional cell.", "The remaining notes are on the crystal's structure and ground state.", "In our tests on five chlorides and bromides, the gap in r²SCAN with a U was up to 1.5 eV too narrow. We have tested no fluoride, whose gap may be several eV too narrow.", "r²SCAN+U can choose the wrong magnetic order, or give one to a crystal that really has none."], "caution": "Some of these results are doubtful; see the notes after them.", "values": {"conductivity_W_per_m_K": null}, "structure": {"cell": {"a": 6.032, "c": 4.155}, "sites": [["Rb", "2e", 0, 0.5, 0.5], ["Mn", "1a", 0, 0, 0], ["F", "1b", 0, 0, 0.5], ["F", "4j", 0.2187, 0.2187, 0]], "relaxed_in": "r²SCAN+U (U = 1.7 eV on Mn)", "starting_structure": "a calculated one from the Materials Project"}, "ground_state": {"method": "r²SCAN+U", "program": "dft", "energy_above_hull_meV_per_atom": 0, "magnetic_order": "antiferromagnetic"}, "notes_on_the_results": {"notes": ["The conductivity isn't settled, since at 600 K the calculated widths of its phonons are on average 29.3% of their frequencies, counting none as over 100%, and we trust this perturbation theory only up to 8%. Without four-phonon scattering, whose calculated rates are unsure once they are so high, the mean width would be 13.7%. The fitted force constants give no imaginary phonon.", "The solution itself came to 0.53 W/(m K), as a mean over directions. That and the figures below may be far off, and count as no values. In our tests, crystals that were too anharmonic mostly came out at 0.4 to 0.9 times their measured conductivities, but CuI at 4 times. The force constants were fitted to the forces in 48 randomly displaced supercells, with Born charges found by perturbation theory with PBEsol+U, on the crystal as relaxed in that, with a U of 3.9 eV on Mn.", "By direction, the solution came to 0.43 W/(m K) in the plane of a and b, and 0.73 along c.", "The heat capacity is 2.12 MJ/(m³ K). In displacements as large as classical thermal motion's, the cubic forces are 29% of the harmonic ones. The strongest bonds set that figure, which says little of a loosely held atom. Over all the modes, most of which carry little heat, the phonons' widths are on average 29.3% of their frequencies, and would be 13.7% without four-phonon scattering. Four-phonon collisions make 40% of the scattering of those that carry the heat.", "Half of the heat is carried by phonons below 84 cm⁻¹, and nine tenths below 351, in a spectrum that reaches 614 and whose widest gap runs from 477 to 514. Half is carried by free paths of over 0.72 nm, in modes that hold 5.2% of the heat capacity. Half is carried by phonons that are faster than 2.0 km/s, and half by those that live longer than 0.36 ps. These medians follow whichever modes still carry the heat, so more scattering can raise them.", "By frequency, in steps of 100 cm⁻¹ from zero, the shares of the heat are 53, 13, 12, 14, 2 and 5%. By branch, counted from the lowest at each wavevector, the first 6 carry 11, 13, 18, 3, 2 and 3%, and the other 18 together 49%.", "These are the 8 modes with the largest shares of the heat on this mesh of 1,215 wavevectors, each with its number of equivalent wavevectors, its frequency, speed and lifetime, and their joint share: branch 3 at q = (0, 0, 1/15), ×2, 26 cm⁻¹, 4.7 km/s, 4.2 ps, 2.6%; branch 3 at q = (1/9, 0, 1/15), ×8, 30 cm⁻¹, 3.9 km/s, 1.5 ps, 2.5%; branch 3 at q = (1/9, 0, 0), ×4, 21 cm⁻¹, 3.2 km/s, 3.1 ps, 2.1%; branch 2 at q = (1/9, 0, 1/15), ×8, 19 cm⁻¹, 2.3 km/s, 2.8 ps, 1.5%; branch 3 at q = (1/9, 1/9, 1/15), ×8, 34 cm⁻¹, 3.6 km/s, 1.1 ps, 1.4%; branch 1 at q = (1/9, 0, 0), ×4, 8 cm⁻¹, 1.3 km/s, 11 ps, 1.2%; branch 2 at q = (1/9, 0, 0), ×4, 11 cm⁻¹, 1.8 km/s, 4.9 ps, 1.1%; branch 3 at q = (1/9, 1/9, 0), ×4, 24 cm⁻¹, 2.7 km/s, 2.5 ps, 1.1%. The modes nearest Γ also stand for the longer waves that the mesh misses, so their shares, and those of the lowest frequencies, depend on the mesh. The four-phonon rates are sampled at random, so the lifetime and share of a mode that is scattered mostly that way can be far off.", "It would be 49% higher without four-phonon scattering, the same with one isotope of each element, and the same by relaxation times. Tunnelling between modes gives 50% of it, or 0.27 W/(m K), which is left out of the shares of the heat above. Our own correction for the longest sound waves, which phono3py's mesh samples poorly, gives 3% of the conductivity. In grains of 100 nm, whose walls scatter every phonon, it is 0.52 W/(m K), or 98% as much. That includes 0.27 W/(m K) of tunnelling, which was calculated again with the walls' scattering added to the modes' widths. Of the heat in those grains, tunnelling aside, half is carried below 88 cm⁻¹ and nine tenths below 353, and the lowest three branches carry 41%. With tunnelling, the conductivity within such a grain is 0.43 W/(m K) along a, 0.43 along b and 0.72 along c. Tunnelling isn't calculated again for the mean values without four-phonon scattering and with one isotope of each element, but is held at 0.27 W/(m K).", "By the fitted force constants, the lowest optical mode at Γ is 63 cm⁻¹, moving the atoms mostly along c, with 100% of its kinetic energy on Rb; and the lowest mode of the waves that double the cell, at M, is 23 cm⁻¹, moving the atoms mostly perpendicular to c, with 90% of its kinetic energy on Rb. Under 40 cm⁻¹ the fit can be off by tens of cm⁻¹, and can hide a weak instability. A mode can be low because its atoms are heavy, so these shares needn't show which atom is held most loosely.", "At 600 K its phonons are strongly damped. Heat then also shifts their frequencies, which is left out, and can change the value by a third or more.", "A separate calculation of its harmonic spectrum, by frozen waves, found no imaginary mode at its own wavevectors."]}, "run_times": {"this_property": ["Drawing of randomly displaced supercells: 1 s on 4 vCPUs (AMD EPYC).", "r²SCAN+U single point, 48 runs (spin-polarised): from 10 s (64 atoms, 2 k-points) to 54 s (64 atoms, 4 k-points) on 16 vCPUs, summing to 16 min.", "r²SCAN+U single point, 4 runs (spin-polarised): from 23 s to 26 s (both of those: 64 atoms, 1 k-point) on 4 vCPUs (AMD EPYC), summing to 95 s.", "PBEsol+U single point, 5 runs (16 atoms, spin-polarised): from 4 s (3×3×3 k-mesh, light settings) to 11 s (32 k-points) on 4 vCPUs (AMD EPYC), summing to 39 s.", "PBEsol+U search for the lowest filling of the orbitals, 2 runs (16 atoms, 2×2×2 k-mesh, spin-polarised, light settings): 4 to 5 s each on 4 vCPUs (AMD EPYC).", "PBEsol+U relaxation (16 atoms, 32 k-points, spin-polarised, 4 steps): 17 s on 4 vCPUs (AMD EPYC).", "PBEsol+U single point with band energies, 2 runs (16 atoms, 5×5×5 k-mesh, spin-polarised): 8 s (bands at 38 k-points) and 10 s (bands at 29 k-points) on 16 vCPUs (AMD EPYC).", "PBEsol+U DFPT permittivity and Born charges with their ground state (16 atoms, 4×4×4 k-mesh, further k-points of its own for the field's response, spin-polarised): 22 s on 16 vCPUs (AMD EPYC).", "phono3py and FourPhonon, phonon Boltzmann transport with three-phonon scattering and randomly sampled four-phonon processes, after a fit of force constants to given forces (8 atoms, 1,215 three-phonon q-points): 2.9 min on 16 vCPUs (AMD EPYC).", "Together these used 5.4 vCPU-hours."]}}